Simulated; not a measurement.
{"formula": "Mg2NbIn4", "space_group": "I4/mmm", "property": "orbital make-up of the electronic states", "method": {"name": "r²SCAN, with Löwdin's projections of the states", "program": "our DFT code", "known_error": "In our tests on 61 crystals, our DFT code and VASP agreed within 0.05 eV on a centre and 1 point on a share nine times in ten, but another choice of orbitals often changes a share by 10 to 60% of itself, and typically moves a centre by 0.1 eV, or by 0.3 for an early metal's d and 0.7 for a metal's p."}, "notes": ["Our DFT code projects the states on free atoms' orbitals, made orthogonal by Löwdin's method, and our own script averages over energy, so counts and shares are approximate.", "A shell's centre is the mean energy of the middle 80% of its filled states, over all its element's atoms, and its marks are the means around their 10% and 90% points. Its count includes its share of the bonds, so a formally empty shell has one too.", "Energies are from the Fermi level, and states are counted down to −17 eV. A shell may have gaps between its marks, so its centre is a mean and needn't be a level. Weight in a distant band can pull a mark far out, and the centre too.", "Densities of states are of both spins, and are converged to about 5%, except beside narrow peaks and in dips. Those at the Fermi level are averaged over about 0.1 eV, so beside a steep edge they take in its tail.", "The rest of the states lies in shells that aren't named, such as most elements' outer s, or in no orbital, as between the atoms. Most metals' empty p shells aren't projected on, so their neighbours' counts and shares take in part of that weight.", "These states are calculated without spin–orbit coupling, which would split In 5p."], "values": {"filled_shells": {"Nb 4d": {"electrons_per_atom": 4.8, "centre_eV": -2.11, "lower_mark_eV": -4.7, "upper_mark_eV": -0.7}, "In 5s": {"electrons_per_atom": 1.2, "centre_eV": -6.2, "lower_mark_eV": -8.9, "upper_mark_eV": -2.8}, "In 5p": {"electrons_per_atom": 2.4, "centre_eV": -3.32, "lower_mark_eV": -7.3, "upper_mark_eV": -0.9}}, "states_at_the_fermi_level_per_eV_per_atom": 0.46, "mean_states_per_eV_per_atom_in_ranges_from_the_fermi_level": {"−1.5 to 0 eV": 0.3, "−0.3 to 0 eV": 0.39, "0 to 0.3 eV": 0.55, "0 to 1.5 eV": 0.65}, "shares_at_the_fermi_level_percent": {"In 5p": 47, "Nb 4d": 38, "In 5s": 9, "the rest": 6}, "states_at_the_fermi_level_per_eV_per_atom_of_its_element": {"Nb 4d": 1.21, "In 5s": 0.072, "In 5p": 0.37}}, "structure": {"cell": {"a": 6.175, "c": 8.322}, "sites": [["Mg", "4c", 0, 0.5, 0], ["Nb", "2a", 0, 0, 0], ["In", "8f", 0.25, 0.25, 0.25]], "relaxed_in": "r²SCAN", "starting_structure": "a calculated one from the Alexandria database"}, "ground_state": {"method": "r²SCAN", "program": "our DFT code", "energy_above_hull_meV_per_atom": 46, "magnetic_order": "none"}, "notes_on_the_results": {"notes": ["Within 1.5 eV of the Fermi level the density of states, per eV and atom and averaged over about 0.1 eV, is highest (0.77) at +1.25 eV. Within 1.5 eV of the Fermi level it is lowest (0.18) at −0.95 eV."]}, "run_times": {"this_property": ["Our DFT code, r²SCAN single point with density of states (7 atoms, 8×8×8 k-mesh, 15×15×15 k-mesh for the density of states): 17 s on 16 vCPUs (AMD EPYC)."]}}